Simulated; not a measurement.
{"formula": "Ca8GaSn2", "space_group": "C2/m", "property": "orbital make-up of the electronic states", "method": {"name": "r²SCAN, with Löwdin's projections of the states", "program": "our DFT code", "known_error": "In our tests on 61 crystals, our DFT code and VASP agreed within 0.05 eV on a centre and 1 point on a share nine times in ten, but another choice of orbitals often changes a share by 10 to 60% of itself, and typically moves a centre by 0.1 eV, or by 0.3 for an early metal's d and 0.7 for a metal's p."}, "notes": ["Our DFT code projects the states on free atoms' orbitals, made orthogonal by Löwdin's method, and our own script averages over energy, so counts and shares are approximate.", "A shell's centre is the mean energy of the middle 80% of its filled states, over all its element's atoms, and its marks are the means around their 10% and 90% points. Its count includes its share of the bonds, so a formally empty shell has one too.", "Energies are from the Fermi level, and states are counted down to −17 eV. A shell may have gaps between its marks, so its centre is a mean and needn't be a level. Weight in a distant band can pull a mark far out, and the centre too.", "Densities of states are of both spins, and are converged to about 5%, except beside narrow peaks and in dips. Those at the Fermi level are averaged over about 0.1 eV, so beside a steep edge they take in its tail.", "The rest of the states lies in shells that aren't named, such as most elements' outer s, or in no orbital, as between the atoms. Most metals' empty p shells aren't projected on, so their neighbours' counts and shares take in part of that weight.", "The empty d shell of Ca is projected on for the shares, and not for the counts.", "The d shell of Ca is wide enough to take in part of the neighbours' states, so its weight at the Fermi level can be too high.", "These states are calculated without spin–orbit coupling, which would split Sn 5p."], "caution": "The crystal's structure or ground state is in some doubt; see the notes after the results.", "values": {"filled_shells": {"Ga 4s": {"electrons_per_atom": 1.7, "centre_eV": -6.04, "lower_mark_eV": -6.3, "upper_mark_eV": -3.6}, "Ga 4p": {"electrons_per_atom": 3.7, "centre_eV": -1.37, "lower_mark_eV": -2.6, "upper_mark_eV": -0.7}, "Sn 5s": {"electrons_per_atom": 1.7, "centre_eV": -7.5, "lower_mark_eV": -7.8, "upper_mark_eV": -5.6}, "Sn 5p": {"electrons_per_atom": 4.4, "centre_eV": -2.06, "lower_mark_eV": -3.2, "upper_mark_eV": -1.2}}, "states_at_the_fermi_level_per_eV_per_atom": 0.44, "mean_states_per_eV_per_atom_in_ranges_from_the_fermi_level": {"−1.5 to 0 eV": 0.53, "−0.3 to 0 eV": 0.41, "0 to 0.3 eV": 0.59, "0 to 1.5 eV": 0.97}, "shares_at_the_fermi_level_percent": {"Ca 3d": 65, "Sn 5p": 5, "Ga 4p": 5, "Sn 5s": 1, "Ga 4s": 1, "the rest": 24}, "states_at_the_fermi_level_per_eV_per_atom_of_its_element": {"Ca 3d": 0.39, "Ga 4s": 0.026, "Ga 4p": 0.24, "Sn 5s": 0.014, "Sn 5p": 0.13}}, "structure": {"cell": {"a": 19.304, "b": 5.31, "c": 7.276, "beta": 107.23}, "sites": [["Ca", "4i", 0.094, 0, 0.4352], ["Ca", "4i", 0.1547, 0, 0.9535], ["Ca", "4i", 0.292, 0, 0.7043], ["Ca", "4i", 0.4746, 0, 0.2096], ["Ga", "2a", 0, 0, 0], ["Sn", "4i", 0.3144, 0, 0.2873]], "relaxed_in": "r²SCAN", "starting_structure": "a calculated one from the Alexandria database"}, "ground_state": {"method": "r²SCAN", "program": "our DFT code", "energy_above_hull_meV_per_atom": 52, "magnetic_order": "ferromagnetic"}, "notes_on_the_results": {"notes": ["Within 1.5 eV of the Fermi level the density of states, per eV and atom and averaged over about 0.1 eV, is highest (1.22) at +1.20 eV. Within 1.5 eV of the Fermi level it is lowest (0.26) at −0.85 eV.", "The remaining notes are on the crystal's structure and ground state.", "DFT often gives a metal weak moments that the real one lacks, so this one's may not be real."]}, "run_times": {"this_property": ["Our DFT code, r²SCAN single point with density of states, 4 runs (11 atoms, 1,690-point k-mesh for the density of states, spin-polarised): from 3.1 min (245 k-points) to 8.0 min (968 k-points) on 16 vCPUs (AMD EPYC), summing to 22 min.", "Of these, the runs added for the analysis of the shells (methods run: r²SCAN) used 2.6 vCPU-hours.", "Of these, the runs added for the analysis of the Fermi level (methods run: r²SCAN) used 3.2 vCPU-hours.", "A calculation may also rest on runs that weren't added for it."]}}